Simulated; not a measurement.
{"formula": "KBa4Sb3O12", "space_group": "Im-3m", "property": "Mössbauer parameters", "of": {"nucleus": "121Sb"}, "method": {"name": "r²SCAN", "program": "dft", "known_error": "In our tests its isomer shifts missed 16 measured ones by 0.5 mm/s on average, and its quadrupole couplings missed 83 measured ones of various elements, three of them Sb's, by 10% in the median."}, "notes": ["The parameters are for atoms at rest. Velocities are for the γ ray of 37.13 keV. The coupling is eQVzz, for the ground level's tabulated quadrupole moment Q of −543 mb (Stone, IAEA, INDC(NDS)-0833, 2021).", "The isomer shift is against InSb, from the density at the nucleus by a straight line that is fitted to the measured shifts of 16 sites. In our tests that line put InSb itself at +0.47 mm/s, and not at zero. How well it ranks similar crystals hasn't been tested.", "Spin–orbit coupling is left out, which can move the gradients at and beside Sb. In our tests it moved some heavy elements' by next to nothing, and Bi's in Bi₂Se₃ by over half.", "The remaining notes are on the crystal's structure and ground state.", "The gap in r²SCAN is typically 20 to 30% too narrow, by our tests."], "values": {"sites": {"Sb": {"isomer_shift_mm_per_s": 6.51, "quadrupole_coupling_mm_per_s": 16.6, "Vzz_1e21_V_per_m2": -37.9, "asymmetry": 0, "Vzz_axis": "along ⟨100⟩ (towards a neighbouring O)"}}}, "structure": {"cell": {"a": 8.437}, "sites": [["K", "2a", 0, 0, 0], ["Ba", "8c", 0.25, 0.25, 0.25], ["Sb", "6b", 0, 0.5, 0.5], ["O", "12d", 0.25, 0, 0.5], ["O", "12e", 0.279, 0, 0]], "relaxed_in": "r²SCAN", "starting_structure": "a calculated one from the Alexandria database"}, "ground_state": {"method": "r²SCAN", "program": "dft", "energy_above_hull_meV_per_atom": 14, "magnetic_order": "none"}, "notes_on_the_results": {"notes": ["By Löwdin's projections, Sb's valence shell holds 0.99 s and 1.78 p electrons, of which the p orbital along the axis of Vzz holds 0.60 electrons, and the two across it 0.59 each on average. These counts move charge from anions to cations, so they compare only between sites with like neighbours, and to about 0.03 electron. In our tests an imbalance of under 0.2 electron followed the gradient poorly. In a few test crystals an s electron was worth about −19 mm/s of shift, and a p electron +1."]}, "run_times": {"this_property": ["r²SCAN single point with electric field gradients (20 atoms, 5×5×5 k-mesh): 11 s on 4 vCPUs (Intel Xeon).", "r²SCAN single point (20 atoms, 5×5×5 k-mesh): 16 s on 4 vCPUs (Intel Xeon).", "Together these used 1.8 vCPU-minutes."]}}